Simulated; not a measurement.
{"formula": "CsPuNbO6", "space_group": "Imma", "property": "relaxed structure and formation energy", "method": {"name": "r²SCAN+U (U = 1 eV on Pu)", "program": "dft", "known_error": "On 18 oxides and halides of Np and Pu in our tests, each left out of the fit of its elements' energies, it missed measured formation enthalpies by 0.04 eV per atom on average, but, partly against estimated enthalpies, it put some halides 0.05 to 0.27 too low."}, "notes": ["A learned potential took the relaxation's first steps, and DFT finished it. No distortion of lower symmetry was looked for, except any that an order of spins or orbitals brings, so the crystal may be unstable against one.", "The values with spin–orbit coupling rest on a further run, with no atom moved and the spins started along c. All the others leave it out.", "The hull is built from a list of measured and predicted phases of these elements, in the same method. Most of those were relaxed by a learned potential and then loosely by DFT, which in a few left the potential's cell as it was.", "The energies of the metals with a U, and of O₂, F₂ and Cl₂, each have a shift that is fitted to measured formation enthalpies.", "The density takes Pu's mass number as 244.", "A label such as O1 counts that element's sites, in the structure's order.", "The formation energy is relative to bcc Cs, Pu's fitted energy, bcc Nb and O₂'s fitted energy.", "Our list of phases has no other structure of this formula, so none was compared.", "The moments on plutonium are the spins alone, without the orbital moment, which opposes the spin and is usually as large or larger. The real moments on plutonium, and their order, may be quite different, or they may vanish.", "Plutonium has no stable isotope, so this crystal is radioactive.", "Its gap is called direct or indirect in the zone of the magnetic cell, which is twice as large as the crystal's primitive cell and folds its bands.", "The formation energy isn't corrected for spin–orbit coupling.", "In our tests on NpO₂ and PuO₂, the gap in r²SCAN+U was 0.9 to 1.4 eV too narrow (against the measured gaps in McCleskey et al., J. Appl. Phys. 113, 013515, 2013).", "With spin–orbit coupling a gap in r²SCAN+U is usually too narrow, so it needn't be nearer the real one than the gap without.", "r²SCAN+U can choose the wrong magnetic order, or give one to a crystal that really has none."], "caution": "Some of these results are doubtful; see the notes after them.", "values": {"formation_energy_eV_per_atom": -2.693, "energy_above_hull_meV_per_atom": 82, "band_gap_eV": 1.14, "gap_is_direct": true, "least_direct_gap_eV": 1.14, "density_g_per_cm3": 6.09, "volume_Å3_per_atom": 17.15, "magnetic_order": "antiferromagnetic", "kind_of_order_is_decided_in_this_method": true, "net_moment_μB_per_formula_unit": 0.0, "band_gap_with_spin_orbit_eV": 0.9, "dimensions_of_bonding": 3, "is_polar": false, "nearest_neighbours_Å": {"Nb–O": 1.95, "Pu–O": 2.04, "Cs–O": 3.28}, "neighbours": {"Cs": "12 O at 3.28 to 3.77 Å [6 more O at 3.93 to 3.95 Å]", "Pu": "6 O (4 at 2.04 and 2 at 2.10 Å) [PuO₆ octahedron]", "Nb": "6 O (2 at 1.95 and 4 at 2.00 Å) [NbO₆ octahedron]", "O1": "2 Nb at 1.95 Å (144° apart) and 1 Cs at 3.36 Å", "O2": "2 Pu at 2.10 Å (135° apart) and 3 Cs (1 at 3.28 and 2 at 3.74 Å)", "O3": "1 Nb at 2.00 Å, 1 Pu at 2.04 Å and 2 Cs at 3.34 and 3.77 Å"}, "shortest_distances_of_other_pairs_Å": {"Nb–Nb": 3.71, "Pu–Nb": 3.79, "Pu–Pu": 3.87}, "lowest_mixture_of_other_formulas": [{"formula": "Cs2Nb4O11", "space_group": "Pnna", "share_of_atoms": 0.472, "formation_energy_eV_per_atom": -2.942, "structure_is_from": "the Materials Project"}, {"formula": "CsPuO4", "space_group": "P2_1/c", "share_of_atoms": 0.333, "formation_energy_eV_per_atom": -2.352, "structure_is_by_analogy": true}, {"formula": "PuO2", "space_group": "Fm-3m", "share_of_atoms": 0.167, "formation_energy_eV_per_atom": -3.613, "structure_is_from": "the Materials Project"}, {"formula": "O2", "share_of_atoms": 0.028}], "energy_above_that_mixture_meV_per_atom": 82}, "structure": {"cell": {"a": 7.42, "b": 7.749, "c": 10.738}, "sites": [["Cs", "4e", 0, 0.25, 0.6198], ["Pu", "4a", 0, 0, 0], ["Nb", "4c", 0.25, 0.25, 0.25], ["O", "4e", 0, 0.25, 0.3066], ["O", "4e", 0, 0.25, 0.9251], ["O", "16j", 0.1931, 0.0656, 0.1264]], "relaxed_in": "r²SCAN+U (U = 1 eV on Pu)", "before_relaxation": {"source": "a calculated one from the Alexandria database", "space_group": "Imma", "cell": {"a": 7.54, "b": 7.834, "c": 10.838}, "sites": [["Cs", "4e", 0, 0.25, 0.617], ["Pu", "4a", 0, 0, 0], ["Nb", "4c", 0.25, 0.25, 0.25], ["O", "4e", 0, 0.25, 0.3072], ["O", "4e", 0, 0.25, 0.9299], ["O", "16j", 0.1922, 0.0658, 0.1251]]}}, "notes_on_the_results": {"notes": ["Through its 6 O, Pu shares corners with 2 Pu (Pu–O–Pu 135°) and 4 Nb. Through its 6 O, Nb shares corners with 4 Pu and 2 Nb (Nb–O–Nb 144°). That count leaves out Cs.", "Occupations of the f shells' natural orbitals, out of 1 for each spin, with U = 1 eV on Pu: Pu, majority 0.99, 0.98, 0.49, 0.43, 0.32, 0.21, 0.20 and minority 0.27, 0.26, 0.23, 0.15, 0.14, 0.09, 0.00. These 5f orbitals are found without spin–orbit coupling, which would mix them, so the real states are combinations of them.", "The electrons with a U may settle in several states, and this is the lowest that a search found in this cell.", "Its band edges weren't searched for again with spin–orbit coupling, so its gap with that may be too wide."]}, "run_times": {"relaxation_and_ground_state": ["The learned potential PET-OMat, first guess at the structure, which DFT may not use (18 atoms): 11 s on 4 vCPUs (Intel Xeon).", "r²SCAN+U single point, 9 runs: from 29 s (18 atoms, 4×4×4 k-mesh, light settings) to 4.4 min (18 atoms, 3×3×3 k-mesh, spin-polarised) on 4 vCPUs (Intel Xeon), summing to 11 min.", "r²SCAN+U single point, 11 runs (spin-polarised): from 20 s (18 atoms, 4×4×4 k-mesh, light settings) to 2.8 min (36 atoms, 64 k-points) on 16 vCPUs (Intel Xeon), summing to 9.1 min.", "r²SCAN+U search for the lowest filling of the orbitals, 2 runs (spin-polarised, light settings): 25 s (36 atoms, 4 k-points) and 69 s (18 atoms, 2×2×2 k-mesh) on 4 vCPUs (Intel Xeon).", "r²SCAN+U relaxation (18 atoms, 4×4×4 k-mesh, spin-polarised, 6 steps): 95 s on 16 vCPUs (Intel Xeon).", "r²SCAN+U single point with band energies, 3 runs (36 atoms, spin-polarised): from 52 s (18 k-points, bands at 11 k-points) to 2.1 min (64 k-points, bands at 42 k-points) on 16 vCPUs (Intel Xeon), summing to 4.3 min.", "r²SCAN+U+SOC single point with band energies (36 atoms, 18 k-points, bands at 11 k-points): 7.0 min on 16 vCPUs (Intel Xeon).", "Together these used 6.7 vCPU-hours."]}}